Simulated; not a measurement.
{"formula": "YAu2", "space_group": "I4/mmm", "property": "relaxed structure and ground state", "method": {"name": "PBEsol", "program": "dft", "in_general": "The crystal is relaxed with density functional theory in a plane-wave PAW code, using PBEsol, a GGA functional, with spin. DFT starts from a learned potential's guess (PET-MAD or PET-OMat) where that lies near the starting structure, and from the starting structure too where the guess goes far. A few collinear magnetic orders are tried wherever a moment survives, and the relaxation keeps the starting symmetry unless such an order lowers it. All this is at 0 K, for perfectly ordered crystals, without zero-point energy, spin–orbit coupling, a Hubbard U or long-range dispersion forces."}, "values": {"volume_Å3_per_atom": 20.2, "density_g_per_cm3": 13.23, "formation_energy_eV_per_atom": -0.876, "band_gap_eV": 0.0, "magnetic_order": "none"}, "structure": {"cell": {"a": 3.682, "c": 8.941}, "sites": [["Y", "2a", 0, 0, 0], ["Au", "4e", 0, 0, 0.3338]], "relaxed_in": "PBEsol", "starting_structure": "a calculated one from the Materials Project", "before_relaxation": {"space_group": "I4/mmm", "cell": {"a": 3.723, "c": 9.031}, "sites": [["Y", "2a", 0, 0, 0], ["Au", "4e", 0, 0, 0.3349]]}}, "notes_on_the_results": {"notes": ["Relaxed YAu₂: space group I4/mmm, 3 atoms in the primitive cell, 20.20 Å³ per atom, 13.23 g/cm³", "Neighbours: Y has 10 Au (2 at 2.98 and 8 at 3.00 Å) and 4 Y at 3.68 Å. Au has 5 Au (1 at 2.97 and 4 at 3.00 Å) and 5 Y (1 at 2.98 and 4 at 3.00 Å).", "Formation energy: −0.876 eV per atom, from hcp Y (space group P6_3/mmc) and fcc Au (space group Fm-3m).", "Magnetism: no moments. No lower state came from starting with parallel spins.", "Band gap (PBEsol): none, so it is a metal. The density of states at the Fermi level, averaged over about 0.1 eV, is 0.36 per eV per atom."]}, "run_times": {"this_calculation": ["PBEsol single point, 4 runs (3 atoms): from 3 s to 5 s (both of those: 512 k-points, spin-polarised, light settings) on 4 vCPUs (AMD EPYC), summing to 16 s.", "PBEsol relaxation, 2 runs (3 atoms): 5 s (576 k-points, 5 steps) and 13 s (3,888 k-points, 4 steps) on 4 vCPUs (AMD EPYC).", "PBEsol single point with band energies (3 atoms, 864 k-points, bands at 336 k-points): 6 s on 4 vCPUs (AMD EPYC).", "Together these used 2.7 vCPU-minutes."]}}